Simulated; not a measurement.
{"formula": "NaMgCl3", "space_group": "R-3", "property": "phonon spectrum", "method": {"name": "harmonic phonons by finite displacements in r²SCAN", "program": "The DFT code for the forces and phonopy 4.13 for the interpolation, with our own scripts for the force constants and sums", "known_error": "In our tests of r²SCAN on insulators without moments, the highest optical frequency at Γ, without any longitudinal shift, was typically 1.3% from the measured one (91 crystals) and the entropy at 298 K 1.2% (62), with nine in ten within about 6 and 4%, but one soft polar mode was 30% too low."}, "notes": ["The force constants are from frozen waves at 4 distinct wavevectors, on a superlattice that is at least 13 Å across.", "The LO–TO splitting is from Born charges and ε∞ found by perturbation theory with r²SCAN.", "The optical frequencies at Γ are without the shift of the longitudinal modes.", "The sums over the modes are given whether or not the crystal survives to each temperature, and leave out anharmonicity and thermal expansion.", "An instability between the calculated wavevectors could be missed, as could a weak one to a uniform strain.", "The Debye temperature is that of a Debye spectrum with the same mean frequency, and can lie far from the usual one, which rests on the sound waves.", "The dispersion's lines are in the reciprocal axes of the conventional cell, and run from Γ up to the wave that doubles the primitive cell. A point with * is interpolated, which is least sure for the lowest branches, and can make a real mode imaginary. At ζ = 0 the longitudinal modes have their shift for that direction.", "Wavevectors q are in the reciprocal axes of the conventional cell.", "The remaining notes are on the crystal's structure and ground state.", "The gap of a halide in r²SCAN is typically 25 to 35% too narrow, by our tests."], "caution": "The crystal's structure or ground state is in some doubt; see the notes after the results.", "values": {"has_imaginary_modes": false, "highest_frequency_cm-1": 363, "optical_frequencies_at_gamma_cm-1": [97, 97, 101, 112, 127, 127, 143, 143, 148, 148, 150, 155, 155, 167, 184, 196, 196, 224, 224, 231, 239, 248, 248, 249, 284, 284, 310], "highest_longitudinal_frequency_at_gamma_cm-1": 363, "frequencies_at_zone_boundary_cm-1": {"q = (1/2, 0, 1/2)": [51, 70, 72, 87, 97, 99, 111, 112, 125, 133, 144, 150, 159, 161, 165, 166, 180, 181, 187, 188, 203, 215, 238, 248, 248, 258, 275, 286, 300, 327], "q = (0, 0, 3/2)": [56, 56, 74, 78, 78, 111, 121, 125, 125, 136, 136, 157, 158, 158, 165, 165, 168, 169, 201, 201, 216, 216, 232, 240, 248, 248, 264, 282, 282, 363], "q = (0, 1/2, 1)": [58, 71, 76, 85, 86, 112, 113, 119, 120, 124, 137, 141, 143, 156, 163, 166, 181, 182, 195, 198, 209, 223, 238, 245, 245, 257, 283, 291, 306, 306]}, "dispersion_cm-1": {"(ζ, 0, 0)": {"ζ = 0": [0, 0, 0, 97, 97, 101, 112, 127, 133, 143, 143, 148, 150, 151, 155, 155, 167, 184, 196, 200, 224, 224, 231, 239, 247, 249, 284, 284, 310, 342], "ζ = 3/4*": [50, 54, 80, 85, 94, 100, 109, 117, 127, 134, 143, 147, 153, 156, 164, 171, 172, 181, 194, 196, 205, 220, 238, 245, 246, 251, 275, 291, 294, 336], "ζ = 3/2": [58, 71, 76, 85, 86, 112, 113, 119, 120, 124, 137, 141, 143, 156, 163, 166, 181, 182, 195, 198, 209, 223, 238, 245, 245, 257, 283, 291, 306, 306]}, "(ζ, ζ, 0)": {"ζ = 0": [0, 0, 0, 97, 97, 101, 112, 127, 133, 143, 143, 148, 150, 151, 155, 155, 167, 184, 196, 200, 224, 224, 231, 239, 247, 249, 284, 284, 310, 342], "ζ = 1/3*": [66, 70, 77, 85, 92, 97, 103, 108, 126, 135, 140, 147, 150, 155, 170, 172, 181, 185, 187, 191, 202, 226, 242, 244, 249, 258, 262, 292, 302, 321], "ζ = 1/2": [58, 71, 76, 85, 86, 112, 113, 119, 120, 124, 137, 141, 143, 156, 163, 166, 181, 182, 195, 198, 209, 223, 238, 245, 245, 257, 283, 291, 306, 306]}, "(0, 0, ζ)": {"ζ = 0": [0, 0, 0, 97, 97, 101, 124, 127, 127, 143, 143, 148, 148, 150, 155, 155, 167, 196, 196, 216, 224, 224, 231, 239, 247, 247, 249, 284, 284, 363], "ζ = 3/4*": [34, 34, 56, 91, 91, 97, 125, 125, 126, 136, 136, 153, 153, 153, 164, 165, 165, 196, 197, 197, 221, 221, 231, 241, 247, 247, 258, 283, 283, 363], "ζ = 3/2": [56, 56, 74, 78, 78, 111, 121, 125, 125, 136, 136, 157, 158, 158, 165, 165, 168, 169, 201, 201, 216, 216, 232, 240, 248, 248, 264, 282, 282, 363]}}, "density_of_states": {"bin_width_cm-1": 20, "percent_of_modes": [0, 1, 3, 5, 9, 8, 9, 12, 8, 11, 4, 5, 11, 3, 6, 2, 2, 0, 0]}, "mean_frequency_cm-1": 174, "mean_frequency_by_element_cm-1": {"Na": 155, "Mg": 235, "Cl": 160}, "debye_temperature_of_the_mean_frequency_K": 334, "widest_gap_cm-1": 0, "zero_point_energy_meV_per_atom": 32.4, "vibrational_free_energy_meV_per_atom": {"50 K": 32, "100 K": 28, "200 K": 10, "298 K": -19, "600 K": -150, "1000 K": -384}, "vibrational_entropy_J_per_K_mol_atoms": {"50 K": 3.1, "100 K": 10.7, "200 K": 23.7, "298 K": 32.7, "600 K": 49.5, "1000 K": 62.1}, "isochoric_heat_capacity_J_per_K_mol_atoms": {"50 K": 6.6, "100 K": 15.3, "200 K": 21.6, "298 K": 23.3, "600 K": 24.5, "1000 K": 24.8}, "isochoric_specific_heat_at_298_K_J_per_g_K": 0.759, "mean_on_site_force_constant_N_per_m": {"Na": 36, "Mg": 88, "Cl": 63}, "rms_displacement_along_one_axis_at_298_K_Å": {"Na": 0.149, "Mg": 0.121, "Cl": 0.133}, "rms_displacement_along_one_axis_at_0_K_Å": {"Na": 0.074, "Mg": 0.061, "Cl": 0.061}, "rms_displacement_by_axis_at_298_K_Å": {"Na": {"c": 0.15, "perpendicular to c": 0.149}, "Mg": {"c": 0.127, "perpendicular to c": 0.118}, "Cl": {"c": 0.137, "perpendicular to c": 0.131}}}, "structure": {"cell": {"a": 6.514, "c": 18.583}, "sites": [["Na", "6c", 0, 0, 0.147], ["Mg", "6c", 0, 0, 0.3393], ["Cl", "18f", 0.0096, 0.3715, 0.9233]], "relaxed_in": "r²SCAN", "starting_structure": "a calculated one from the Materials Cloud three-dimensional crystals database, as copied in the data set Massive Atomic Diversity"}, "ground_state": {"method": "r²SCAN", "program": "dft", "energy_above_hull_meV_per_atom": 6, "magnetic_order": "none"}, "notes_on_the_results": {"notes": ["The zone's boundary is listed only where a wave doubles the cell. The softest mode there has 79% of its kinetic energy on Cl, 11% on Na and 10% on Mg. Cl moves furthest.", "The spectrum has no gap wider than 6 cm⁻¹.", "The remaining notes are on the crystal's structure and ground state.", "Only estimates put some other structures of this formula higher, so one may still be lower. They rest partly on a stored DFT result in the DFT code's r²SCAN+rVV10, shifted by a fit to the scale of the DFT code's r²SCAN, and partly on structures that a learned potential relaxed, and DFT didn't."]}, "run_times": {"this_property": ["r²SCAN single point, 48 runs: from 9 s (10 atoms, 4×4×4 k-mesh) to 29 s (20 atoms, 32 k-points) on 4 vCPUs (AMD EPYC), summing to 18 min.", "r²SCAN DFPT permittivity and Born charges with their ground state (10 atoms, 50 k-points, further k-points of its own for the field's response): 8 s on 16 vCPUs (AMD EPYC).", "phonopy, phonon spectrum and thermal properties from given force constants (10 atoms): 3 s on 4 vCPUs (AMD EPYC).", "phonopy, phonon density of states from given force constants (10 atoms): 2 s on 4 vCPUs (AMD EPYC).", "phonopy, phonon dispersion from given force constants (10 atoms): 2 s on 4 vCPUs (AMD EPYC).", "Together these used 76 vCPU-minutes."]}}